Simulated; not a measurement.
{"series": "Exchange of hydroxide, oxide or water for C₆H₆O₂, to give Sn(IV) with 1 × catecholate, at a net charge of q", "what_changes": "the net charge q, by protons", "about": "These values are gathered from the members' own records, and the series may have further members that aren't given here. A pair of members is compared in the methods that have both. The methods disagree on it if two put it in opposite orders, each by more than any stated margin, and it's otherwise too close to tell if one is within that margin. Signs are counted likewise. A percentage is null where the mean size is within the margin. Agreement between methods doesn't show that they're right.", "quantities": [{"quantity": "log₁₀ K of exchange, with 12 outer waters", "methods_and_checks": ["Single points in def2-TZVPD and SMD water, with any CCSD(T) in a local approximation (DLPNO) and near its basis limit, on B3LYP-D4's structures and vibrations of the lowest forms that a learned potential proposed, at 25 °C. Any CCSD(T) has ωB97M-V's outer waters. All methods share their arrangements, which scatter by about 6 kJ/mol a solute, so small differences between members may be chance. We found too few measured constants of this sort to check it. As a rough guide, this is the check of our binding constants. Against 553 binding constants that were measured, or follow from measured constants, ωB97M-V's values with 12 outer waters were 2.5 powers of ten off on average (50% of their mean size), with a mean error of +1.8."], "members": [{"member": "q = 0", "note": "[Sn(OH)₄(H₂O)₂] + C₆H₆O₂ ⇌ [Sn(C₆H₄O₂)(OH)₂(H₂O)₂] + 2 H₂O.", "ωB97M-V": 5.4, "PBE0-D3(BJ)": 7.2, "r²SCAN-D4": 5.7, "CCSD(T)": 6.8}, {"member": "q = −2", "note": "[Sn(OH)₆]²⁻ + C₆H₆O₂ ⇌ [Sn(C₆H₄O₂)(OH)₄]²⁻ + 2 H₂O.", "ωB97M-V": 9.6, "PBE0-D3(BJ)": 11.1, "r²SCAN-D4": 9.8, "CCSD(T)": 11.0}], "agreement": {"margin": 0.5, "all methods": {"on_each_member's_sign": {"agree": 2, "disagree": 0}, "on_each_pair's_order": {"agree": 1, "disagree": 0}}, "PBE0-D3(BJ) against ωB97M-V": {"on_each_member's_sign": {"agree": 2, "disagree": 0}, "on_each_pair's_order": {"agree": 1, "disagree": 0}, "mean_difference": 1.65, "mean_absolute_difference_as_percent_of_the_mean_size": 22.0, "mean_absolute_difference_in_changes_between_members_as_percent_of_their_mean_size": 7.1}, "r²SCAN-D4 against ωB97M-V": {"on_each_member's_sign": {"agree": 2, "disagree": 0}, "on_each_pair's_order": {"agree": 1, "disagree": 0}, "mean_difference": 0.25, "mean_absolute_difference_as_percent_of_the_mean_size": 3.3, "mean_absolute_difference_in_changes_between_members_as_percent_of_their_mean_size": 2.4}, "CCSD(T) against ωB97M-V": {"on_each_member's_sign": {"agree": 2, "disagree": 0}, "on_each_pair's_order": {"agree": 1, "disagree": 0}, "mean_difference": 1.4, "mean_absolute_difference_as_percent_of_the_mean_size": 18.7, "mean_absolute_difference_in_changes_between_members_as_percent_of_their_mean_size": 0.0}}}, {"quantity": "log₁₀ K of exchange, with no outer waters", "methods_and_checks": ["Single points in def2-TZVPD and SMD water, with any CCSD(T) in a local approximation (DLPNO) and near its basis limit, on B3LYP-D4's structures and vibrations of the lowest forms that a learned potential proposed, at 25 °C. Each species' form was chosen by ωB97M-V, allowing for outer waters, and so needn't be its lowest without them, or in another method. We found too few measured constants of this sort to check it. As a rough guide, this is the check of our binding constants. Against 553 binding constants that were measured, or follow from measured constants, ωB97M-V's values with no outer waters were 9.3 powers of ten off on average (185% of their mean size), with a mean error of +9.3."], "members": [{"member": "q = 0", "note": "[Sn(OH)₄(H₂O)₂] + C₆H₆O₂ ⇌ [Sn(C₆H₄O₂)(OH)₂(H₂O)₂] + 2 H₂O.", "ωB97M-V": 4.7, "PBE0-D3(BJ)": 5.4, "r²SCAN-D4": 5.3, "LC-ωPBE-D3(BJ)": 5.5, "CCSD(T)": 6.1}, {"member": "q = −2", "note": "[Sn(OH)₆]²⁻ + C₆H₆O₂ ⇌ [Sn(C₆H₄O₂)(OH)₄]²⁻ + 2 H₂O.", "ωB97M-V": 11.0, "PBE0-D3(BJ)": 11.7, "r²SCAN-D4": 11.7, "LC-ωPBE-D3(BJ)": 11.6, "CCSD(T)": 12.3}], "agreement": {"margin": 0.5, "all methods": {"on_each_member's_sign": {"agree": 2, "disagree": 0}, "on_each_pair's_order": {"agree": 1, "disagree": 0}}, "PBE0-D3(BJ) against ωB97M-V": {"on_each_member's_sign": {"agree": 2, "disagree": 0}, "on_each_pair's_order": {"agree": 1, "disagree": 0}, "mean_difference": 0.7, "mean_absolute_difference_as_percent_of_the_mean_size": 8.9, "mean_absolute_difference_in_changes_between_members_as_percent_of_their_mean_size": 0.0}, "r²SCAN-D4 against ωB97M-V": {"on_each_member's_sign": {"agree": 2, "disagree": 0}, "on_each_pair's_order": {"agree": 1, "disagree": 0}, "mean_difference": 0.65, "mean_absolute_difference_as_percent_of_the_mean_size": 8.3, "mean_absolute_difference_in_changes_between_members_as_percent_of_their_mean_size": 1.6}, "LC-ωPBE-D3(BJ) against ωB97M-V": {"on_each_member's_sign": {"agree": 2, "disagree": 0}, "on_each_pair's_order": {"agree": 1, "disagree": 0}, "mean_difference": 0.7, "mean_absolute_difference_as_percent_of_the_mean_size": 8.9, "mean_absolute_difference_in_changes_between_members_as_percent_of_their_mean_size": 3.2}, "CCSD(T) against ωB97M-V": {"on_each_member's_sign": {"agree": 2, "disagree": 0}, "on_each_pair's_order": {"agree": 1, "disagree": 0}, "mean_difference": 1.35, "mean_absolute_difference_as_percent_of_the_mean_size": 17.2, "mean_absolute_difference_in_changes_between_members_as_percent_of_their_mean_size": 1.6}}}, {"quantity": "the product's shortest bond from the centre to that ligand, in Å", "methods_and_checks": ["B3LYP-D4 in C-PCM water, with no outer waters. Each species' form was chosen by ωB97M-V, allowing for outer waters, and so needn't be its lowest without them, or in another method."], "members": [{"member": "q = 0", "note": "In [Sn(C₆H₄O₂)(OH)₂(H₂O)₂].", "B3LYP-D4": 2.064}, {"member": "q = −2", "note": "In [Sn(C₆H₄O₂)(OH)₄]²⁻.", "B3LYP-D4": 2.128}]}]}